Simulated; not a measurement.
{"material": "amorphous Ga₀.₇Al₀.₃O₀.₉₁N₀.₃₉ on 4H-SiC", "family": "amorphous insulators on GaN and silicon carbide", "design": {"channel": "4H-SiC", "host": "Ga", "guest": "Al", "share": 0.3, "nitrogen": 0.3}, "what": "one periodic stack of partly crystallised Ga₀.₇Al₀.₃O₀.₉₁N₀.₃₉ and 4H-SiC(0001), with two interfaces", "formula": "Al16Ga38C120H24N24O57Si120", "method": "Quenched from the melt with the learned potential PET-MAD, and partly relaxed in r²SCAN with the channel's inner planes held. The barriers use this stack's line-up, HSE06 edges for the channel, and dielectric-dependent PBE0 edges for the vibrating glass. The channel is two mirrored halves, whose backs are capped with hydrogen and face each other across a gap.", "check_against_measurements": {"summary": "Barriers for holes were compared with 18 photoemission values from three groups, mostly of simple oxides on GaN. A change of insulator within one group's values was 0.63 eV off, against 1.03 eV for predicting no change, but among the metal oxides alone it was hardly better than predicting no change. Barriers for electrons failed the same check (1.6 eV off, no better than no change), and oxynitrides, the interface's own dipole and the other properties are unchecked.", "properties": {"barrier for holes": {"bar": "missed, with an error in a change of 0.63 eV, where 0.5 was allowed and predicting no change gives 1.03", "least_change_taken_as_resolved": "0.65 eV"}}, "failed": {"barrier for electrons": "an error in a change of 1.63 eV, against a bar of 0.50 and 1.60 for predicting no change"}}, "known_limit": "Against 12 measured cases on GaN and SiC, ten of this method's conduction edges were within about 0.8 eV, as often high as low. MgO's was about 3 eV too low, and that of an oxide of Al and Ti 1.5 eV too high. So a change in the barrier for electrons between insulators was no better than predicting none.", "caveats": ["By our own rule, a cell is partly crystallised if its cations' strongest Bragg peak is over half a perfect crystal's. Glassy ones have 0.15 to 0.4 of it, and some lie between.", "The hybrid's gaps of these glasses can miss those of real films by about 2 eV either way. Silica's is 9.9 eV against a measured 8.9 (Afanas'ev and Stesmans, 2000), and MgO's barriers on GaN are 2.3 eV for holes and 0.1 for electrons, against a measured 1.2 and 2.8 (Supardan and colleagues, 2019)."], "quench_ps": 14.4, "partly_crystallised": true, "strongest_bragg_peak_of_the_cations": 0.516, "barriers_ev": {"electrons": -1.078, "holes": 1.971}, "r2scan_gap_at_one_k_point_ev": 2.057, "largest_force_left_ev_angstrom": 0.078, "structure_from_learned_potential": {"lattice_angstrom": [[9.228, 5.328, 0.0], [-9.228, 5.328, 0.0], [0.0, 0.0, 44.972]], "sites_fractional": [["Si", 0.0053, 0.5055, 0.611], ["Si", 0.1704, 0.8361, 0.6088], ["Si", 0.0, 0.9964, 0.6118], ["Si", 0.167, 0.3373, 0.6094], ["Si", 0.3348, 0.6688, 0.6102], ["Si", 0.3357, 0.1691, 0.609], ["Si", 0.4989, 0.5023, 0.6093], ["Si", 0.6664, 0.8378, 0.61], ["Si", 0.5037, 0.0052, 0.6087], ["Si", 0.6664, 0.3369, 0.6087], ["Si", 0.8355, 0.667, 0.6093], ["Si", 0.8355, 0.1733, 0.6091], ["C", 0.1692, 0.6693, 0.5957], ["C", 0.3352, 0.0026, 0.595], ["C", 0.1658, 0.1673, 0.597], ["C", 0.3338, 0.5025, 0.5953], ["C", 0.4995, 0.8356, 0.5955], ["C", 0.4996, 0.3367, 0.5948], ["C", 0.6682, 0.6692, 0.5964], ["C", 0.8364, 0.004, 0.5967], ["C", 0.6689, 0.1701, 0.5947], ["C", 0.8368, 0.5022, 0.5955], ["C", 0.0016, 0.8338, 0.5955], ["C", 0.0022, 0.3379, 0.5954], ["Si", 0.1668, 0.6667, 0.5536], ["Si", 0.3336, 0.0003, 0.5532], ["Si", 0.1659, 0.1664, 0.5541], ["Si", 0.3333, 0.5004, 0.5534], ["Si", 0.4996, 0.8335, 0.5536], ["Si", 0.4998, 0.3339, 0.5532], ["Si", 0.6669, 0.6669, 0.5538], ["Si", 0.8342, 0.0008, 0.5541], ["Si", 0.6671, 0.1671, 0.5532], ["Si", 0.8343, 0.5004, 0.5536], ["Si", 0.0001, 0.8334, 0.5536], ["Si", 0.0003, 0.3344, 0.5535], ["C", 0.1667, 0.5, 0.5395], ["C", 0.3333, 0.8333, 0.5395], ["C", 0.1667, 1.0, 0.5395], ["C", 0.3333, 0.3333, 0.5395], ["C", 0.5, 0.6667, 0.5395], ["C", 0.5, 0.1667, 0.5395], ["C", 0.6667, 0.5, 0.5395], ["C", 0.8333, 0.8333, 0.5395], ["C", 0.6667, 1.0, 0.5395], ["C", 0.8333, 0.3333, 0.5395], ["C", 0.0, 0.6667, 0.5395], ["C", 0.0, 0.1667, 0.5395], ["Si", 0.1667, 0.5, 0.4974], ["Si", 0.3333, 0.8333, 0.4974], ["Si", 0.1667, 1.0, 0.4974], ["Si", 0.3333, 0.3333, 0.4974], ["Si", 0.5, 0.6667, 0.4974], ["Si", 0.5, 0.1667, 0.4974], ["Si", 0.6667, 0.5, 0.4974], ["Si", 0.8333, 0.8333, 0.4974], ["Si", 0.6667, 1.0, 0.4974], ["Si", 0.8333, 0.3333, 0.4974], ["Si", 0.0, 0.6667, 0.4974], ["Si", 0.0, 0.1667, 0.4974], ["C", 0.1667, 0.6667, 0.4834], ["C", 0.3333, 0.0, 0.4834], ["C", 0.1667, 0.1667, 0.4834], ["C", 0.3333, 0.5, 0.4834], ["C", 0.5, 0.8333, 0.4834], ["C", 0.5, 0.3333, 0.4834], ["C", 0.6667, 0.6667, 0.4834], ["C", 0.8333, 0.0, 0.4834], ["C", 0.6667, 0.1667, 0.4834], ["C", 0.8333, 0.5, 0.4834], ["C", 0.0, 0.8333, 0.4834], ["C", 0.0, 0.3333, 0.4834], ["Si", 0.1667, 0.6667, 0.4414], ["Si", 0.3333, 0.0, 0.4414], ["Si", 0.1667, 0.1667, 0.4414], ["Si", 0.3333, 0.5, 0.4414], ["Si", 0.5, 0.8333, 0.4414], ["Si", 0.5, 0.3333, 0.4414], ["Si", 0.6667, 0.6667, 0.4414], ["Si", 0.8333, 0.0, 0.4414], ["Si", 0.6667, 0.1667, 0.4414], ["Si", 0.8333, 0.5, 0.4414], ["Si", 0.0, 0.8333, 0.4414], ["Si", 0.0, 0.3333, 0.4414], ["C", 1.0, 0.5, 0.4275], ["C", 0.1667, 0.8333, 0.4275], ["C", 0.0, 0.0, 0.4275], ["C", 0.1667, 0.3333, 0.4275], ["C", 0.3333, 0.6667, 0.4275], ["C", 0.3333, 0.1667, 0.4275], ["C", 0.5, 0.5, 0.4275], ["C", 0.6667, 0.8333, 0.4275], ["C", 0.5, 1.0, 0.4275], ["C", 0.6667, 0.3333, 0.4275], ["C", 0.8333, 0.6667, 0.4275], ["C", 0.8333, 0.1667, 0.4275], ["Si", 1.0, 0.5, 0.3854], ["Si", 0.1667, 0.8333, 0.3854], ["Si", 0.0, 0.0, 0.3854], ["Si", 0.1667, 0.3333, 0.3854], ["Si", 0.3333, 0.6667, 0.3854], ["Si", 0.3333, 0.1667, 0.3854], ["Si", 0.5, 0.5, 0.3854], ["Si", 0.6667, 0.8333, 0.3854], ["Si", 0.5, 1.0, 0.3854], ["Si", 0.6667, 0.3333, 0.3854], ["Si", 0.8333, 0.6667, 0.3854], ["Si", 0.8333, 0.1667, 0.3854], ["C", 0.1667, 0.6667, 0.3714], ["C", 0.3333, 0.0, 0.3714], ["C", 0.1667, 0.1667, 0.3714], ["C", 0.3333, 0.5, 0.3714], ["C", 0.5, 0.8333, 0.3714], ["C", 0.5, 0.3333, 0.3714], ["C", 0.6667, 0.6667, 0.3714], ["C", 0.8333, 0.0, 0.3714], ["C", 0.6667, 0.1667, 0.3714], ["C", 0.8333, 0.5, 0.3714], ["C", 0.0, 0.8333, 0.3714], ["C", 0.0, 0.3333, 0.3714], ["H", 0.1667, 0.6667, 0.3476], ["H", 0.3333, 0.0, 0.3476], ["H", 0.1667, 0.1667, 0.3476], ["H", 0.3333, 0.5, 0.3476], ["H", 0.5, 0.8333, 0.3476], ["H", 0.5, 0.3333, 0.3476], ["H", 0.6667, 0.6667, 0.3476], ["H", 0.8333, 0.0, 0.3476], ["H", 0.6667, 0.1667, 0.3476], ["H", 0.8333, 0.5, 0.3476], ["H", 0.0, 0.8333, 0.3476], ["H", 0.0, 0.3333, 0.3476], ["Si", 0.9983, 0.5023, 0.9995], ["Si", 0.1696, 0.8374, 0.0], ["Si", 0.0037, 0.0061, 0.9996], ["Si", 0.1674, 0.3353, 1.0], ["Si", 0.3388, 0.6746, 0.9988], ["Si", 0.3347, 0.172, 0.999], ["Si", 0.5016, 0.5049, 0.0003], ["Si", 0.6704, 0.8397, 0.9982], ["Si", 0.5043, 0.0036, 0.0003], ["Si", 0.6699, 0.3376, 0.001], ["Si", 0.8355, 0.6683, 0.9997], ["Si", 0.8353, 0.1704, 0.0003], ["C", 0.1685, 0.6689, 0.0128], ["C", 0.3366, 0.0043, 0.0133], ["C", 0.1687, 0.1702, 0.0143], ["C", 0.3341, 0.5045, 0.0131], ["C", 0.5035, 0.8377, 0.014], ["C", 0.502, 0.3377, 0.0137], ["C", 0.6688, 0.6713, 0.0133], ["C", 0.8364, 0.0045, 0.0135], ["C", 0.6692, 0.1697, 0.0142], ["C", 0.8349, 0.503, 0.0149], ["C", 0.0025, 0.8376, 0.0133], ["C", 0.0012, 0.3366, 0.0135], ["Si", 0.1671, 0.667, 0.0555], ["Si", 0.3338, 0.0008, 0.0556], ["Si", 0.167, 0.167, 0.0559], ["Si", 0.3335, 0.501, 0.0556], ["Si", 0.5007, 0.8339, 0.0558], ["Si", 0.5003, 0.3342, 0.0558], ["Si", 0.6671, 0.6676, 0.0555], ["Si", 0.8337, 0.0005, 0.0557], ["Si", 0.667, 0.1669, 0.0562], ["Si", 0.8335, 0.5007, 0.0562], ["Si", 0.0004, 0.8341, 0.0556], ["Si", 0.0001, 0.3338, 0.0558], ["C", 0.1667, 0.5, 0.0699], ["C", 0.3333, 0.8333, 0.0699], ["C", 0.1667, 1.0, 0.0699], ["C", 0.3333, 0.3333, 0.0699], ["C", 0.5, 0.6667, 0.0699], ["C", 0.5, 0.1667, 0.0699], ["C", 0.6667, 0.5, 0.0699], ["C", 0.8333, 0.8333, 0.0699], ["C", 0.6667, 1.0, 0.0699], ["C", 0.8333, 0.3333, 0.0699], ["C", 0.0, 0.6667, 0.0699], ["C", 0.0, 0.1667, 0.0699], ["Si", 0.1667, 0.5, 0.112], ["Si", 0.3333, 0.8333, 0.112], ["Si", 0.1667, 1.0, 0.112], ["Si", 0.3333, 0.3333, 0.112], ["Si", 0.5, 0.6667, 0.112], ["Si", 0.5, 0.1667, 0.112], ["Si", 0.6667, 0.5, 0.112], ["Si", 0.8333, 0.8333, 0.112], ["Si", 0.6667, 1.0, 0.112], ["Si", 0.8333, 0.3333, 0.112], ["Si", 0.0, 0.6667, 0.112], ["Si", 0.0, 0.1667, 0.112], ["C", 0.1667, 0.6667, 0.126], ["C", 0.3333, 0.0, 0.126], ["C", 0.1667, 0.1667, 0.126], ["C", 0.3333, 0.5, 0.126], ["C", 0.5, 0.8333, 0.126], ["C", 0.5, 0.3333, 0.126], ["C", 0.6667, 0.6667, 0.126], ["C", 0.8333, 0.0, 0.126], ["C", 0.6667, 0.1667, 0.126], ["C", 0.8333, 0.5, 0.126], ["C", 0.0, 0.8333, 0.126], ["C", 0.0, 0.3333, 0.126], ["Si", 0.1667, 0.6667, 0.168], ["Si", 0.3333, 0.0, 0.168], ["Si", 0.1667, 0.1667, 0.168], ["Si", 0.3333, 0.5, 0.168], ["Si", 0.5, 0.8333, 0.168], ["Si", 0.5, 0.3333, 0.168], ["Si", 0.6667, 0.6667, 0.168], ["Si", 0.8333, 0.0, 0.168], ["Si", 0.6667, 0.1667, 0.168], ["Si", 0.8333, 0.5, 0.168], ["Si", 0.0, 0.8333, 0.168], ["Si", 0.0, 0.3333, 0.168], ["C", 1.0, 0.5, 0.1818], ["C", 0.1667, 0.8333, 0.1818], ["C", 0.0, 0.0, 0.1818], ["C", 0.1667, 0.3333, 0.1818], ["C", 0.3333, 0.6667, 0.1818], ["C", 0.3333, 0.1667, 0.1818], ["C", 0.5, 0.5, 0.1818], ["C", 0.6667, 0.8333, 0.1818], ["C", 0.5, 1.0, 0.1818], ["C", 0.6667, 0.3333, 0.1818], ["C", 0.8333, 0.6667, 0.1818], ["C", 0.8333, 0.1667, 0.1818], ["Si", 1.0, 0.5, 0.2239], ["Si", 0.1667, 0.8333, 0.2239], ["Si", 0.0, 0.0, 0.2239], ["Si", 0.1667, 0.3333, 0.2239], ["Si", 0.3333, 0.6667, 0.2239], ["Si", 0.3333, 0.1667, 0.2239], ["Si", 0.5, 0.5, 0.2239], ["Si", 0.6667, 0.8333, 0.2239], ["Si", 0.5, 1.0, 0.2239], ["Si", 0.6667, 0.3333, 0.2239], ["Si", 0.8333, 0.6667, 0.2239], ["Si", 0.8333, 0.1667, 0.2239], ["C", 0.1667, 0.6667, 0.238], ["C", 0.3333, 0.0, 0.238], ["C", 0.1667, 0.1667, 0.238], ["C", 0.3333, 0.5, 0.238], ["C", 0.5, 0.8333, 0.238], ["C", 0.5, 0.3333, 0.238], ["C", 0.6667, 0.6667, 0.238], ["C", 0.8333, 0.0, 0.238], ["C", 0.6667, 0.1667, 0.238], ["C", 0.8333, 0.5, 0.238], ["C", 0.0, 0.8333, 0.238], ["C", 0.0, 0.3333, 0.238], ["H", 0.1667, 0.6667, 0.2618], ["H", 0.3333, 0.0, 0.2618], ["H", 0.1667, 0.1667, 0.2618], ["H", 0.3333, 0.5, 0.2618], ["H", 0.5, 0.8333, 0.2618], ["H", 0.5, 0.3333, 0.2618], ["H", 0.6667, 0.6667, 0.2618], ["H", 0.8333, 0.0, 0.2618], ["H", 0.6667, 0.1667, 0.2618], ["H", 0.8333, 0.5, 0.2618], ["H", 0.0, 0.8333, 0.2618], ["H", 0.0, 0.3333, 0.2618], ["N", 0.4869, 0.0985, 0.7449], ["N", 0.81, 0.3448, 0.696], ["O", 0.6716, 0.7953, 0.796], ["O", 0.3352, 0.5121, 0.9189], ["Al", 0.6726, 0.0116, 0.9383], ["Al", 0.1576, 0.0575, 0.7827], ["Al", 0.1744, 0.022, 0.9349], ["O", 0.5238, 0.5643, 0.7568], ["Ga", 0.8066, 0.8669, 0.7621], ["Ga", 0.193, 0.1925, 0.7081], ["Ga", 0.499, 0.3455, 0.8394], ["Ga", 0.2853, 0.8511, 0.7807], ["Ga", 0.1186, 0.3936, 0.7299], ["Ga", 0.5041, 0.849, 0.8747], ["Al", 0.6674, 0.1758, 0.6685], ["N", 0.0069, 0.8518, 0.9175], ["O", 0.5258, 0.3457, 0.9178], ["Ga", 0.6662, 0.3375, 0.89], ["N", 0.3338, 0.0064, 0.9158], ["Ga", 0.6739, 0.5249, 0.7739], ["Ga", 0.3424, 0.5238, 0.8491], ["O", 0.6935, 0.0454, 0.6919], ["N", 0.4164, 0.7914, 0.7616], ["Al", 0.935, 0.8169, 0.6716], ["Ga", 0.6549, 0.6392, 0.7175], ["Ga", 0.3688, 0.7245, 0.7185], ["Ga", 0.1795, 0.6968, 0.8498], ["N", 0.5107, 0.1946, 0.8612], ["O", 0.1636, 0.3269, 0.9636], ["O", 0.8058, 0.3251, 0.8612], ["Ga", 0.3261, 0.4996, 0.671], ["O", 0.6744, 0.1841, 0.92], ["O", 0.3372, 0.3487, 0.8569], ["Al", 0.8417, 0.3427, 0.9393], ["O", 0.0049, 0.1886, 0.8563], ["O", 0.5301, 0.714, 0.7025], ["Ga", 0.6729, 0.6688, 0.8761], ["O", 0.8187, 0.4768, 0.9162], ["O", 0.167, 0.1784, 0.9167], ["O", 0.507, 0.8482, 0.9159], ["Ga", 0.1723, 0.681, 0.6735], ["Al", 0.1686, 0.5077, 0.9088], ["Ga", 0.8274, 0.8053, 0.8179], ["N", 0.0108, 0.6973, 0.855], ["Ga", 0.0084, 0.8452, 0.876], ["Al", 0.996, 0.7364, 0.736], ["O", 0.185, 0.8419, 0.6457], ["Ga", 0.9937, 0.3626, 0.8496], ["O", 0.0073, 0.0149, 0.9626], ["O", 0.9788, 0.4945, 0.9632], ["N", 0.0369, 0.2314, 0.7014], ["O", 0.162, 0.8874, 0.7519], ["N", 0.7455, 0.9831, 0.7462], ["Al", 0.3422, 0.031, 0.8752], ["O", 0.7975, 0.8174, 0.6931], ["N", 0.8377, 0.8477, 0.859], ["O", 0.5108, 0.687, 0.862], ["O", 0.5108, 0.1787, 0.6897], ["O", 0.8453, 0.6625, 0.6465], ["Ga", 0.343, 0.006, 0.6676], ["Ga", 0.3288, 0.3393, 0.9378], ["Al", 0.1714, 0.1842, 0.8479], ["N", 0.0128, 0.5088, 0.6505], ["Ga", 0.8445, 0.0223, 0.8732], ["O", 0.4966, 0.5098, 0.963], ["O", 0.6267, 0.4601, 0.7027], ["O", 0.6752, 0.3347, 0.9645], ["N", 0.3327, 0.1751, 0.9611], ["O", 0.5124, 0.0255, 0.6452], ["O", 0.8384, 0.1981, 0.6459], ["O", 0.6702, 0.0074, 0.8591], ["N", 0.8114, 0.7029, 0.747], ["O", 0.3864, 0.5442, 0.8091], ["Al", 0.9994, 0.3274, 0.6673], ["O", 0.6702, 0.4962, 0.8598], ["N", 0.9441, 0.4267, 0.8122], ["Ga", 0.3211, 0.3654, 0.7836], ["O", 0.216, 0.0382, 0.6991], ["O", 0.6567, 0.8422, 0.6451], ["N", 0.4956, 0.3529, 0.7971], ["O", 0.3271, 0.6575, 0.6468], ["N", 0.7163, 0.384, 0.7568], ["Al", 0.3061, 0.9818, 0.7242], ["Ga", 0.4876, 0.1813, 0.7828], ["Ga", 0.8539, 0.1391, 0.7214], ["O", 0.5148, 0.0089, 0.963], ["Ga", 0.0118, 0.1867, 0.9355], ["O", 0.0374, 0.6023, 0.7506], ["O", 0.9953, 0.9694, 0.6476], ["O", 0.3488, 0.3557, 0.6921], ["Ga", 0.8858, 0.4348, 0.7323], ["N", 0.6574, 0.6681, 0.9165], ["O", 0.3595, 0.6965, 0.9622], ["Al", 0.4917, 0.6786, 0.7819], ["O", 0.1864, 0.2004, 0.8087], ["N", 0.3181, 0.8522, 0.6981], ["Ga", 0.6476, 0.1559, 0.8433], ["Ga", 0.5748, 0.9799, 0.751], ["O", 0.3516, 0.8707, 0.8606], ["N", 0.6622, 0.3399, 0.6464], ["Ga", 0.8275, 0.8239, 0.9388], ["N", 0.8368, 0.6648, 0.9618], ["Ga", 0.8639, 0.5413, 0.8354], ["Ga", 0.8077, 0.2995, 0.7827], ["Ga", 0.9989, 0.6772, 0.9366], ["O", 0.0003, 0.3462, 0.9177], ["O", 0.3041, 0.0225, 0.7971], ["O", 0.173, 0.838, 0.9632], ["Ga", 0.4976, 0.3425, 0.6687], ["O", 0.2162, 0.46, 0.7663], ["O", 0.8334, 0.1754, 0.9625], ["O", 0.9958, 0.7205, 0.6962], ["O", 0.2078, 0.6994, 0.8071], ["O", 0.1585, 0.3496, 0.6462], ["Ga", 0.6749, 0.5168, 0.9381], ["N", 0.1746, 0.5204, 0.8646], ["O", 0.4806, 0.4928, 0.646], ["Ga", 0.3242, 0.8374, 0.9353], ["O", 0.8353, 0.0348, 0.9144], ["N", 0.9269, 0.2978, 0.7509], ["O", 0.6392, 0.1515, 0.802], ["Ga", 0.8316, 0.487, 0.666], ["O", 0.2261, 0.1935, 0.7526], ["O", 0.3459, 0.1662, 0.6454], ["N", 0.2163, 0.5473, 0.7012], ["O", 0.1804, 0.0306, 0.8616], ["O", 0.7925, 0.62, 0.8077], ["O", 0.1629, 0.6683, 0.9181], ["Al", 0.6698, 0.8709, 0.6826], ["Ga", 0.49, 0.1667, 0.939], ["Al", 0.5027, 0.6767, 0.938], ["O", 0.9675, 0.9361, 0.7901], ["Ga", 0.1015, 0.5293, 0.7846], ["Al", 0.6144, 0.2914, 0.7207], ["N", 0.672, 0.8493, 0.9601]]}, "structure_after_r2scan": {"lattice_angstrom": [[9.228, 5.328, 0.0], [-9.228, 5.328, 0.0], [0.0, 0.0, 44.972]], "sites_fractional": [["Si", 0.006, 0.5035, 0.61], ["Si", 0.1706, 0.8336, 0.6086], ["Si", 0.999, 0.9928, 0.6119], ["Si", 0.1642, 0.3329, 0.6096], ["Si", 0.3346, 0.6654, 0.6099], ["Si", 0.3351, 0.1653, 0.6092], ["Si", 0.4973, 0.4985, 0.6094], ["Si", 0.6655, 0.8342, 0.61], ["Si", 0.5038, 0.0028, 0.6088], ["Si", 0.6666, 0.3346, 0.609], ["Si", 0.8346, 0.6645, 0.6089], ["Si", 0.8347, 0.1696, 0.6088], ["C", 0.1701, 0.6677, 0.5953], ["C", 0.3353, 0.0003, 0.595], ["C", 0.1654, 0.1645, 0.5975], ["C", 0.3324, 0.4988, 0.5956], ["C", 0.4994, 0.8333, 0.5957], ["C", 0.4993, 0.3338, 0.5952], ["C", 0.6667, 0.6662, 0.5965], ["C", 0.8355, 0.0007, 0.5968], ["C", 0.6684, 0.1679, 0.5948], ["C", 0.836, 0.4999, 0.5954], ["C", 0.0015, 0.8313, 0.5955], ["C", 0.0012, 0.3346, 0.5951], ["Si", 0.1672, 0.6667, 0.5534], ["Si", 0.3337, 0.9999, 0.5532], ["Si", 0.1659, 0.166, 0.5542], ["Si", 0.333, 0.4997, 0.5535], ["Si", 0.4995, 0.8332, 0.5536], ["Si", 0.4997, 0.3335, 0.5534], ["Si", 0.6665, 0.6663, 0.5538], ["Si", 0.834, 0.0002, 0.5541], ["Si", 0.667, 0.1668, 0.5532], ["Si", 0.8341, 0.4999, 0.5535], ["Si", 0.0002, 0.833, 0.5535], ["Si", 0.0001, 0.3337, 0.5534], ["C", 0.1667, 0.5, 0.5395], ["C", 0.3333, 0.8333, 0.5395], ["C", 0.1667, 1.0, 0.5395], ["C", 0.3333, 0.3333, 0.5395], ["C", 0.5, 0.6667, 0.5395], ["C", 0.5, 0.1667, 0.5395], ["C", 0.6667, 0.5, 0.5395], ["C", 0.8333, 0.8333, 0.5395], ["C", 0.6667, 1.0, 0.5395], ["C", 0.8333, 0.3333, 0.5395], ["C", 0.0, 0.6667, 0.5395], ["C", 0.0, 0.1667, 0.5395], ["Si", 0.1667, 0.5, 0.4974], ["Si", 0.3333, 0.8333, 0.4974], ["Si", 0.1667, 1.0, 0.4974], ["Si", 0.3333, 0.3333, 0.4974], ["Si", 0.5, 0.6667, 0.4974], ["Si", 0.5, 0.1667, 0.4974], ["Si", 0.6667, 0.5, 0.4974], ["Si", 0.8333, 0.8333, 0.4974], ["Si", 0.6667, 1.0, 0.4974], ["Si", 0.8333, 0.3333, 0.4974], ["Si", 0.0, 0.6667, 0.4974], ["Si", 0.0, 0.1667, 0.4974], ["C", 0.1667, 0.6667, 0.4834], ["C", 0.3333, 0.0, 0.4834], ["C", 0.1667, 0.1667, 0.4834], ["C", 0.3333, 0.5, 0.4834], ["C", 0.5, 0.8333, 0.4834], ["C", 0.5, 0.3333, 0.4834], ["C", 0.6667, 0.6667, 0.4834], ["C", 0.8333, 0.0, 0.4834], ["C", 0.6667, 0.1667, 0.4834], ["C", 0.8333, 0.5, 0.4834], ["C", 0.0, 0.8333, 0.4834], ["C", 0.0, 0.3333, 0.4834], ["Si", 0.1667, 0.6667, 0.4414], ["Si", 0.3333, 0.0, 0.4414], ["Si", 0.1667, 0.1667, 0.4414], ["Si", 0.3333, 0.5, 0.4414], ["Si", 0.5, 0.8333, 0.4414], ["Si", 0.5, 0.3333, 0.4414], ["Si", 0.6667, 0.6667, 0.4414], ["Si", 0.8333, 0.0, 0.4414], ["Si", 0.6667, 0.1667, 0.4414], ["Si", 0.8333, 0.5, 0.4414], ["Si", 0.0, 0.8333, 0.4414], ["Si", 0.0, 0.3333, 0.4414], ["C", 1.0, 0.5, 0.4275], ["C", 0.1667, 0.8333, 0.4275], ["C", 0.0, 0.0, 0.4275], ["C", 0.1667, 0.3333, 0.4275], ["C", 0.3333, 0.6667, 0.4275], ["C", 0.3333, 0.1667, 0.4275], ["C", 0.5, 0.5, 0.4275], ["C", 0.6667, 0.8333, 0.4275], ["C", 0.5, 1.0, 0.4275], ["C", 0.6667, 0.3333, 0.4275], ["C", 0.8333, 0.6667, 0.4275], ["C", 0.8333, 0.1667, 0.4275], ["Si", 1.0, 0.5, 0.3854], ["Si", 0.1667, 0.8333, 0.3854], ["Si", 0.0, 0.0, 0.3854], ["Si", 0.1667, 0.3333, 0.3854], ["Si", 0.3333, 0.6667, 0.3854], ["Si", 0.3333, 0.1667, 0.3854], ["Si", 0.5, 0.5, 0.3854], ["Si", 0.6667, 0.8333, 0.3854], ["Si", 0.5, 1.0, 0.3854], ["Si", 0.6667, 0.3333, 0.3854], ["Si", 0.8333, 0.6667, 0.3854], ["Si", 0.8333, 0.1667, 0.3854], ["C", 0.1667, 0.6667, 0.3714], ["C", 0.3333, 0.0, 0.3714], ["C", 0.1667, 0.1667, 0.3714], ["C", 0.3333, 0.5, 0.3714], ["C", 0.5, 0.8333, 0.3714], ["C", 0.5, 0.3333, 0.3714], ["C", 0.6667, 0.6667, 0.3714], ["C", 0.8333, 0.0, 0.3714], ["C", 0.6667, 0.1667, 0.3714], ["C", 0.8333, 0.5, 0.3714], ["C", 0.0, 0.8333, 0.3714], ["C", 0.0, 0.3333, 0.3714], ["H", 0.1667, 0.6667, 0.3476], ["H", 0.3333, 0.0, 0.3476], ["H", 0.1667, 0.1667, 0.3476], ["H", 0.3333, 0.5, 0.3476], ["H", 0.5, 0.8333, 0.3476], ["H", 0.5, 0.3333, 0.3476], ["H", 0.6667, 0.6667, 0.3476], ["H", 0.8333, 0.0, 0.3476], ["H", 0.6667, 0.1667, 0.3476], ["H", 0.8333, 0.5, 0.3476], ["H", 0.0, 0.8333, 0.3476], ["H", 0.0, 0.3333, 0.3476], ["Si", 0.994, 0.4973, 0.9996], ["Si", 0.1649, 0.8325, 0.0002], ["Si", 0.9999, 0.0015, 0.9998], ["Si", 0.1632, 0.3306, 0.0], ["Si", 0.3344, 0.6698, 0.9991], ["Si", 0.3304, 0.1669, 0.9992], ["Si", 0.4973, 0.5001, 0.0004], ["Si", 0.6658, 0.8343, 0.9984], ["Si", 0.4999, 0.9989, 0.0005], ["Si", 0.666, 0.3331, 0.0011], ["Si", 0.8307, 0.6632, 0.9998], ["Si", 0.8314, 0.1657, 0.0005], ["C", 0.1646, 0.6647, 0.0128], ["C", 0.3327, 0.9998, 0.0133], ["C", 0.1652, 0.1663, 0.0144], ["C", 0.3304, 0.5002, 0.0131], ["C", 0.4998, 0.8335, 0.0141], ["C", 0.4984, 0.3334, 0.0136], ["C", 0.6648, 0.6669, 0.0134], ["C", 0.8327, 0.0001, 0.0134], ["C", 0.6656, 0.1656, 0.0142], ["C", 0.8315, 0.4989, 0.0149], ["C", 0.9986, 0.8333, 0.0134], ["C", 0.9977, 0.3326, 0.0135], ["Si", 0.1663, 0.666, 0.0555], ["Si", 0.3332, 1.0, 0.0557], ["Si", 0.1664, 0.1663, 0.056], ["Si", 0.3327, 0.5002, 0.0556], ["Si", 0.5001, 0.8332, 0.0558], ["Si", 0.4997, 0.3335, 0.0558], ["Si", 0.6663, 0.6668, 0.0556], ["Si", 0.8331, 0.9998, 0.0557], ["Si", 0.6666, 0.1662, 0.0562], ["Si", 0.833, 0.4999, 0.0562], ["Si", 0.9997, 0.8334, 0.0557], ["Si", 0.9994, 0.333, 0.0558], ["C", 0.1667, 0.5, 0.0699], ["C", 0.3333, 0.8333, 0.0699], ["C", 0.1667, 1.0, 0.0699], ["C", 0.3333, 0.3333, 0.0699], ["C", 0.5, 0.6667, 0.0699], ["C", 0.5, 0.1667, 0.0699], ["C", 0.6667, 0.5, 0.0699], ["C", 0.8333, 0.8333, 0.0699], ["C", 0.6667, 1.0, 0.0699], ["C", 0.8333, 0.3333, 0.0699], ["C", 0.0, 0.6667, 0.0699], ["C", 0.0, 0.1667, 0.0699], ["Si", 0.1667, 0.5, 0.112], ["Si", 0.3333, 0.8333, 0.112], ["Si", 0.1667, 1.0, 0.112], ["Si", 0.3333, 0.3333, 0.112], ["Si", 0.5, 0.6667, 0.112], ["Si", 0.5, 0.1667, 0.112], ["Si", 0.6667, 0.5, 0.112], ["Si", 0.8333, 0.8333, 0.112], ["Si", 0.6667, 1.0, 0.112], ["Si", 0.8333, 0.3333, 0.112], ["Si", 0.0, 0.6667, 0.112], ["Si", 0.0, 0.1667, 0.112], ["C", 0.1667, 0.6667, 0.126], ["C", 0.3333, 0.0, 0.126], ["C", 0.1667, 0.1667, 0.126], ["C", 0.3333, 0.5, 0.126], ["C", 0.5, 0.8333, 0.126], ["C", 0.5, 0.3333, 0.126], ["C", 0.6667, 0.6667, 0.126], ["C", 0.8333, 0.0, 0.126], ["C", 0.6667, 0.1667, 0.126], ["C", 0.8333, 0.5, 0.126], ["C", 0.0, 0.8333, 0.126], ["C", 0.0, 0.3333, 0.126], ["Si", 0.1667, 0.6667, 0.168], ["Si", 0.3333, 0.0, 0.168], ["Si", 0.1667, 0.1667, 0.168], ["Si", 0.3333, 0.5, 0.168], ["Si", 0.5, 0.8333, 0.168], ["Si", 0.5, 0.3333, 0.168], ["Si", 0.6667, 0.6667, 0.168], ["Si", 0.8333, 0.0, 0.168], ["Si", 0.6667, 0.1667, 0.168], ["Si", 0.8333, 0.5, 0.168], ["Si", 0.0, 0.8333, 0.168], ["Si", 0.0, 0.3333, 0.168], ["C", 1.0, 0.5, 0.1818], ["C", 0.1667, 0.8333, 0.1818], ["C", 0.0, 0.0, 0.1818], ["C", 0.1667, 0.3333, 0.1818], ["C", 0.3333, 0.6667, 0.1818], ["C", 0.3333, 0.1667, 0.1818], ["C", 0.5, 0.5, 0.1818], ["C", 0.6667, 0.8333, 0.1818], ["C", 0.5, 1.0, 0.1818], ["C", 0.6667, 0.3333, 0.1818], ["C", 0.8333, 0.6667, 0.1818], ["C", 0.8333, 0.1667, 0.1818], ["Si", 1.0, 0.5, 0.2239], ["Si", 0.1667, 0.8333, 0.2239], ["Si", 0.0, 0.0, 0.2239], ["Si", 0.1667, 0.3333, 0.2239], ["Si", 0.3333, 0.6667, 0.2239], ["Si", 0.3333, 0.1667, 0.2239], ["Si", 0.5, 0.5, 0.2239], ["Si", 0.6667, 0.8333, 0.2239], ["Si", 0.5, 1.0, 0.2239], ["Si", 0.6667, 0.3333, 0.2239], ["Si", 0.8333, 0.6667, 0.2239], ["Si", 0.8333, 0.1667, 0.2239], ["C", 0.1667, 0.6667, 0.238], ["C", 0.3333, 0.0, 0.238], ["C", 0.1667, 0.1667, 0.238], ["C", 0.3333, 0.5, 0.238], ["C", 0.5, 0.8333, 0.238], ["C", 0.5, 0.3333, 0.238], ["C", 0.6667, 0.6667, 0.238], ["C", 0.8333, 0.0, 0.238], ["C", 0.6667, 0.1667, 0.238], ["C", 0.8333, 0.5, 0.238], ["C", 0.0, 0.8333, 0.238], ["C", 0.0, 0.3333, 0.238], ["H", 0.1667, 0.6667, 0.2618], ["H", 0.3333, 0.0, 0.2618], ["H", 0.1667, 0.1667, 0.2618], ["H", 0.3333, 0.5, 0.2618], ["H", 0.5, 0.8333, 0.2618], ["H", 0.5, 0.3333, 0.2618], ["H", 0.6667, 0.6667, 0.2618], ["H", 0.8333, 0.0, 0.2618], ["H", 0.6667, 0.1667, 0.2618], ["H", 0.8333, 0.5, 0.2618], ["H", 0.0, 0.8333, 0.2618], ["H", 0.0, 0.3333, 0.2618], ["N", 0.4638, 0.0755, 0.746], ["N", 0.8374, 0.3419, 0.6922], ["O", 0.6544, 0.7695, 0.7966], ["O", 0.3247, 0.5008, 0.919], ["Al", 0.6627, 0.0004, 0.9385], ["Al", 0.1421, 0.0406, 0.7838], ["Al", 0.1622, 0.0087, 0.9355], ["O", 0.493, 0.5278, 0.7603], ["Ga", 0.7875, 0.8444, 0.7631], ["Ga", 0.1863, 0.176, 0.7082], ["Ga", 0.4836, 0.3252, 0.8406], ["Ga", 0.2632, 0.8236, 0.7805], ["Ga", 0.1075, 0.3766, 0.7298], ["Ga", 0.489, 0.8299, 0.8751], ["Al", 0.6722, 0.1727, 0.6689], ["N", 0.9955, 0.8387, 0.9175], ["O", 0.5152, 0.3323, 0.9179], ["Ga", 0.6534, 0.3203, 0.8908], ["N", 0.3222, 0.9918, 0.9161], ["Ga", 0.6541, 0.5009, 0.7742], ["Ga", 0.3257, 0.5024, 0.8506], ["O", 0.6912, 0.0358, 0.6922], ["N", 0.4026, 0.7722, 0.7621], ["Al", 0.9328, 0.8102, 0.6712], ["Ga", 0.6575, 0.6293, 0.7149], ["Ga", 0.3619, 0.7058, 0.7187], ["Ga", 0.1635, 0.6767, 0.8498], ["N", 0.4963, 0.1745, 0.8618], ["O", 0.1563, 0.3179, 0.9636], ["O", 0.7897, 0.3065, 0.8613], ["Ga", 0.3182, 0.4796, 0.6707], ["O", 0.6641, 0.1718, 0.9202], ["O", 0.3217, 0.3279, 0.8578], ["Al", 0.8323, 0.3327, 0.9397], ["O", 0.9892, 0.1681, 0.8562], ["O", 0.5289, 0.7023, 0.7033], ["Ga", 0.6572, 0.6493, 0.8765], ["O", 0.808, 0.4641, 0.9161], ["O", 0.156, 0.1663, 0.9167], ["O", 0.4968, 0.8356, 0.9161], ["Ga", 0.1806, 0.6706, 0.6709], ["Al", 0.1565, 0.4942, 0.9093], ["Ga", 0.8133, 0.7813, 0.8184], ["N", 0.9944, 0.6774, 0.8547], ["Ga", 0.9931, 0.8256, 0.8761], ["Al", 0.9753, 0.7097, 0.7362], ["O", 0.1868, 0.8369, 0.6456], ["Ga", 0.9775, 0.3417, 0.8501], ["O", 0.002, 0.0069, 0.9626], ["O", 0.9714, 0.4865, 0.9632], ["N", 0.0305, 0.2135, 0.7022], ["O", 0.1439, 0.8575, 0.7513], ["N", 0.732, 0.9656, 0.7473], ["Al", 0.327, 0.0114, 0.8756], ["O", 0.7951, 0.8104, 0.6932], ["N", 0.8221, 0.8275, 0.8592], ["O", 0.4946, 0.6676, 0.8627], ["O", 0.514, 0.1695, 0.6904], ["O", 0.8431, 0.6587, 0.646], ["Ga", 0.3445, 0.9971, 0.6677], ["Ga", 0.3179, 0.3272, 0.938], ["Al", 0.1567, 0.1646, 0.8484], ["N", 0.0171, 0.5088, 0.649], ["Ga", 0.8296, 0.0021, 0.8735], ["O", 0.4896, 0.5014, 0.9631], ["O", 0.6163, 0.4415, 0.704], ["O", 0.6699, 0.3283, 0.9645], ["N", 0.3246, 0.1659, 0.961], ["O", 0.5142, 0.0223, 0.6455], ["O", 0.8362, 0.1922, 0.6455], ["O", 0.6554, 0.9877, 0.8594], ["N", 0.7904, 0.6796, 0.7475], ["O", 0.3662, 0.5225, 0.8106], ["Al", 0.9907, 0.3247, 0.6685], ["O", 0.6543, 0.4774, 0.8603], ["N", 0.9255, 0.4025, 0.8124], ["Ga", 0.3156, 0.3516, 0.7833], ["O", 0.2112, 0.0221, 0.6988], ["O", 0.654, 0.834, 0.6453], ["N", 0.4824, 0.3278, 0.7984], ["O", 0.3265, 0.6498, 0.6467], ["N", 0.6979, 0.3599, 0.7562], ["Al", 0.2864, 0.9529, 0.7242], ["Ga", 0.4643, 0.1518, 0.785], ["Ga", 0.847, 0.1179, 0.7221], ["O", 0.5076, 0.0008, 0.9631], ["Ga", 0.0014, 0.1747, 0.936], ["O", 0.013, 0.5743, 0.7507], ["O", 0.9939, 0.9633, 0.6477], ["O", 0.3431, 0.3362, 0.6918], ["Ga", 0.8637, 0.4067, 0.7309], ["N", 0.6466, 0.6544, 0.9168], ["O", 0.3521, 0.6881, 0.9624], ["Al", 0.4719, 0.6547, 0.7834], ["O", 0.1738, 0.1827, 0.8093], ["N", 0.3135, 0.8351, 0.6977], ["Ga", 0.6323, 0.136, 0.8439], ["Ga", 0.5608, 0.9622, 0.7522], ["O", 0.3358, 0.8505, 0.8609], ["N", 0.6647, 0.3379, 0.6471], ["Ga", 0.8158, 0.8108, 0.9387], ["N", 0.8278, 0.6552, 0.9618], ["Ga", 0.848, 0.5183, 0.8357], ["Ga", 0.7898, 0.2756, 0.7827], ["Ga", 0.9896, 0.6667, 0.9372], ["O", 0.9888, 0.3332, 0.918], ["O", 0.2809, 0.9937, 0.7976], ["O", 0.1644, 0.8307, 0.9632], ["Ga", 0.498, 0.3328, 0.6681], ["O", 0.1978, 0.4375, 0.7667], ["O", 0.8268, 0.1669, 0.9625], ["O", 0.9769, 0.7031, 0.6966], ["O", 0.1875, 0.6738, 0.807], ["O", 0.1514, 0.342, 0.6466], ["Ga", 0.6652, 0.5039, 0.9386], ["N", 0.1575, 0.5009, 0.8651], ["O", 0.4768, 0.4837, 0.6464], ["Ga", 0.3138, 0.8245, 0.9357], ["O", 0.8242, 0.0207, 0.9144], ["N", 0.9098, 0.2765, 0.7507], ["O", 0.6216, 0.1268, 0.8023], ["Ga", 0.8401, 0.4871, 0.6654], ["O", 0.2175, 0.1721, 0.753], ["O", 0.3484, 0.1594, 0.6457], ["N", 0.2127, 0.5297, 0.7009], ["O", 0.1656, 0.0105, 0.8617], ["O", 0.7768, 0.5959, 0.8076], ["O", 0.1529, 0.6561, 0.9182], ["Al", 0.6646, 0.861, 0.6826], ["Ga", 0.4776, 0.1529, 0.9392], ["Al", 0.4928, 0.6649, 0.9384], ["O", 0.9524, 0.9135, 0.7902], ["Ga", 0.0802, 0.503, 0.7845], ["Al", 0.5729, 0.2656, 0.7243], ["N", 0.6642, 0.8396, 0.9601]]}, "definitions": "The barrier for holes is the channel's valence edge less the insulator's, and that for electrons is the insulator's conduction edge less the channel's. By our own rule, the glass's valence edge passes over one filled level for every 20 anions, which in oxides usually puts it 0.2 to 0.7 eV under the highest, and with nitrogen can put it further. Its conduction edge passes over up to as many empty levels that are spread over fewer than ten atoms.", "run_times": ["r²SCAN and HSE06 on the channel's crystal (8 atoms): 8 s on 16 vCPUs (Intel Xeon).", "melt, quench and vibrations of the glass with PET-MAD, 6 runs (129 atoms): 3,050 to 4,004 s each on 4 vCPUs (AMD EPYC).", "r²SCAN relaxation of the glass in the DFT code, 6 runs (129 atoms): 147 to 541 s each on 16 vCPUs (AMD EPYC, Intel Xeon).", "levels of the glass in the DFT code, once with HSE06 and twice with dielectric-dependent PBE0, 6 runs (129 atoms): 323 to 1,130 s each on 16 vCPUs (AMD EPYC, Intel Xeon).", "melt and quench of the insulator on the channel with PET-MAD, 10 runs (303 atoms): 1,289 to 2,778 s each on 16 vCPUs (AMD EPYC).", "r²SCAN relaxation of the stack in the DFT code, 10 runs (399 atoms): 209 to 586 s each on 16 vCPUs (Intel Xeon)."]}